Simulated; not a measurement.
{"formula": "Mg14CoCrO16", "space_group": "P4/mmm", "property": "electric field gradients and quadrupole couplings", "method": {"name": "r²SCAN+U (U = 2.3 eV on Co and 1 eV on Cr)", "program": "dft", "known_error": "In our tests on 74 crystals, none a known magnet or with a U, 83 quadrupole couplings lay typically 10% from the measured ones, but small ones can be far off, and in four salts with nearly degenerate d orbitals Fe's Mössbauer splittings were mostly 1.6 to 3 times too large."}, "notes": ["The gradients are for atoms at rest. Vzz is the tensor's principal value of largest size. A coupling is the size of eQVzz/h, for the isotope's tabulated quadrupole moment Q (Stone, IAEA, INDC(NDS)-0833, 2021). A site's number counts its element's sites in the structure's order.", "The gradients are those of the magnetic state, whose order, uneven filling of the orbitals or slight distortion can give a site a gradient or an asymmetry that the structure's symmetry forbids. Where it makes a site's atoms differ, the largest is given. An NQR line leaves out the hyperfine field of that order, which would split it.", "The remaining notes are on the crystal's structure and ground state.", "r²SCAN+U can choose the wrong magnetic order, or give one to a crystal that really has none."], "caution": "Some of these results are doubtful; see the notes after them.", "structure": {"cell": {"a": 8.42, "c": 4.224}, "sites": [["Mg", "2e", 0, 0.5, 0.5], ["Mg", "4k", 0.2462, 0.2462, 0.5], ["Mg", "4l", 0.2474, 0, 0], ["Mg", "4n", 0.2481, 0.5, 0], ["Co", "1b", 0, 0, 0.5], ["Cr", "1d", 0.5, 0.5, 0.5], ["O", "1a", 0, 0, 0], ["O", "1c", 0.5, 0.5, 0], ["O", "2f", 0, 0.5, 0], ["O", "4j", 0.2505, 0.2505, 0], ["O", "4m", 0.2607, 0, 0.5], ["O", "4o", 0.2558, 0.5, 0.5]], "relaxed_in": "r²SCAN+U (U = 2.3 eV on Co and 1 eV on Cr)", "starting_structure": "a calculated one from the Materials Project"}, "values": {"sites": {"Mg1": {"Vzz_1e21_V_per_m2": -1.82, "asymmetry": 0.76, "isotope": "25Mg", "quadrupole_coupling_size_MHz": 8.78, "highest_NQR_line_MHz": 2.42}, "Mg2": {"Vzz_1e21_V_per_m2": -0.18, "asymmetry": 0.47, "isotope": "25Mg", "quadrupole_coupling_size_MHz": 0.843, "highest_NQR_line_MHz": 0.243}, "Mg3": {"Vzz_1e21_V_per_m2": -0.14, "asymmetry": 0.4, "isotope": "25Mg", "quadrupole_coupling_size_MHz": 0.67, "highest_NQR_line_MHz": 0.195}, "Mg4": {"Vzz_1e21_V_per_m2": -0.28, "asymmetry": 0.93, "isotope": "25Mg", "quadrupole_coupling_size_MHz": 1.33, "highest_NQR_line_MHz": 0.355}, "Co": {"Vzz_1e21_V_per_m2": -5.31, "asymmetry": 0.22, "Vzz_axis": "at right angles to c", "isotope": "59Co", "quadrupole_coupling_size_MHz": 53.9, "highest_NQR_line_MHz": 11.5}, "Cr": {"Vzz_1e21_V_per_m2": -4.16, "asymmetry": 0.0, "isotope": "53Cr", "quadrupole_coupling_size_MHz": 15.1, "highest_NQR_line_MHz": 7.54}, "O1": {"Vzz_1e21_V_per_m2": 2.29, "asymmetry": 0.76, "isotope": "17O", "quadrupole_coupling_size_MHz": 1.42, "highest_NQR_line_MHz": 0.389}, "O2": {"Vzz_1e21_V_per_m2": 4.45, "asymmetry": 0.0, "isotope": "17O", "quadrupole_coupling_size_MHz": 2.76, "highest_NQR_line_MHz": 0.827}, "O3": {"Vzz_1e21_V_per_m2": 0.5, "asymmetry": 0.84, "isotope": "17O", "quadrupole_coupling_size_MHz": 0.307, "highest_NQR_line_MHz": 0.083}, "O4": {"Vzz_1e21_V_per_m2": -0.15, "asymmetry": 0.08, "isotope": "17O", "quadrupole_coupling_size_MHz": 0.091, "highest_NQR_line_MHz": 0.027}, "O5": {"Vzz_1e21_V_per_m2": 0.81, "asymmetry": 0.14, "isotope": "17O", "quadrupole_coupling_size_MHz": 0.501, "highest_NQR_line_MHz": 0.15}, "O6": {"Vzz_1e21_V_per_m2": 2.56, "asymmetry": 0.15, "isotope": "17O", "quadrupole_coupling_size_MHz": 1.59, "highest_NQR_line_MHz": 0.473}}}, "ground_state": {"method": "r²SCAN+U", "program": "dft", "energy_above_hull_meV_per_atom": 58, "magnetic_order": "ferromagnetic", "kind_of_order_is_decided_in_this_method": false}, "notes_on_the_results": {"notes": ["At Co, a coarser mesh of k-points changes the gradient by 7%.", "By Löwdin's projections, Co's d orbitals hold 7.66 electrons, and dxy + dx²−y² − (dxz + dyz)/2 − dz² is −0.24, with z along the axis of Vzz. These counts move charge from anions to cations, so they compare only between sites with like neighbours, and to about 0.03 electron. A positive imbalance makes Vzz more positive, but uneven p orbitals, which aren't counted, often outweigh it.", "At Mg1, Mg2, Mg3, Mg4, Cr, O1, O2, O3, O4, O5 and O6, a coarser mesh of k-points may change the gradient by up to a quarter, or by 0.04 × 10²¹ V/m² where it is small.", "Where the asymmetry is near 1, Vzz's sign and axis say little.", "The remaining notes are on the crystal's structure and ground state.", "The lowest calculated mixture of competing phases rests on the fitted energy of Co, with which that metal's compounds are usually off by 0.1 eV for each of its atoms, and seldom by over 0.3. Alloys and other metal-rich compounds of Co are left out in r²SCAN+U, and one of them might lower the mixture.", "The magnetic order is undecided, since the lowest states are too close to rank with confidence.", "The electrons with a U may settle in several states, and this is the lowest that a search found in this cell.", "The ground state's Fermi level lies about 1.1 eV below a gap of about 0.4 eV, with 2 holes between them for every 32 atoms.", "The crystal comes out as a metal with its U, which suits insulators: a U favours moments, and an order of charges or orbitals that would open a gap can be missed."]}, "run_times": {"this_property": ["r²SCAN+U single point with electric field gradients, 2 runs (32 atoms, spin-polarised): 42 s (180 k-points) and 91 s (324 k-points) on 16 vCPUs (AMD EPYC).", "r²SCAN+U single point (32 atoms, 768 k-points, spin-polarised): 3.4 min on 16 vCPUs (AMD EPYC).", "Together these used 90 vCPU-minutes."]}}